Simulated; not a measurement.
{"formula": "Tl2SrThCl8", "space_group": "Pmmm", "property": "electric field gradients and quadrupole couplings", "method": {"name": "r²SCAN+rVV10", "program": "dft", "known_error": "In our tests on 74 crystals, 83 quadrupole couplings of various elements lay typically 10% from the measured ones, and within 25% four times in five, though small ones can be far off."}, "notes": ["The gradients are for atoms at rest. Vzz is the tensor's principal value of largest size. A coupling is the size of eQVzz/h, for the isotope's tabulated quadrupole moment Q (Stone, IAEA, INDC(NDS)-0833, 2021). A site's number counts its element's sites in the structure's order.", "Spin–orbit coupling is left out, which can move the gradients at and beside Tl and Th. In our tests it moved some heavy elements' by next to nothing, and Bi's in Bi₂Se₃ by over half.", "We haven't compared a gradient at Tl and Th with measurement, so the known error doesn't cover it.", "The remaining notes are on the crystal's structure and ground state.", "Without spin–orbit coupling, the gap in r²SCAN+rVV10 of a halide of Tl or Pb is typically about 10% too narrow."], "caution": "Some of these results are doubtful; see the notes after them.", "structure": {"cell": {"a": 4.846, "b": 7.508, "c": 9.762}, "sites": [["Tl", "2q", 0, 0, 0.2388], ["Sr", "1f", 0.5, 0.5, 0], ["Th", "1h", 0.5, 0.5, 0.5], ["Cl", "2m", 0, 0.2679, 0], ["Cl", "2n", 0, 0.2909, 0.5], ["Cl", "4v", 0.5, 0.2811, 0.2712]], "relaxed_in": "r²SCAN+rVV10", "starting_structure": "a calculated one from the Alexandria database"}, "values": {"sites": {"Tl": {"Vzz_1e21_V_per_m2": 6.08, "asymmetry": 0.56}, "Sr": {"Vzz_1e21_V_per_m2": -3.72, "asymmetry": 0.77, "isotope": "87Sr", "quadrupole_coupling_size_MHz": 27.4, "highest_NQR_line_MHz": 4.34}, "Th": {"Vzz_1e21_V_per_m2": -16.9, "asymmetry": 0.65, "isotope": "229Th", "quadrupole_coupling_size_MHz": 1268, "highest_NQR_line_MHz": 356}, "Cl1": {"Vzz_1e21_V_per_m2": -1.74, "asymmetry": 0.19, "Vzz_axis": "along c", "isotope": "35Cl", "quadrupole_coupling_size_MHz": 3.43, "highest_NQR_line_MHz": 1.73}, "Cl2": {"Vzz_1e21_V_per_m2": -6.14, "asymmetry": 0.93, "Vzz_axis": "along c", "isotope": "35Cl", "quadrupole_coupling_size_MHz": 12.1, "highest_NQR_line_MHz": 6.88}, "Cl3": {"Vzz_1e21_V_per_m2": 4.86, "asymmetry": 0.66, "Vzz_axis": "towards a neighbouring Th", "isotope": "35Cl", "quadrupole_coupling_size_MHz": 9.6, "highest_NQR_line_MHz": 5.14}}}, "ground_state": {"method": "r²SCAN+rVV10", "program": "dft", "energy_above_hull_meV_per_atom": 70, "magnetic_order": "none"}, "notes_on_the_results": {"notes": ["By Löwdin's projections, Cl1's p orbital along the axis of Vzz holds 1.84 electrons, and the two across it 1.83 each on average; Cl2's p orbital along the axis of Vzz holds 1.86 electrons, and the two across it 1.76 each on average; Cl3's p orbital along the axis of Vzz holds 1.73 electrons, and the two across it 1.84 each on average. These counts move charge from anions to cations, so they compare only between sites with like neighbours, and to about 0.03 electron. In our tests an imbalance of under 0.2 electron followed the gradient poorly.", "Where the asymmetry is near 1, Vzz's sign and axis say little.", "The remaining notes are on the crystal's structure and ground state.", "The crystal's relaxation began in space group P2/m with 12 atoms in the primitive cell, and ended within 0.03 Å of the higher symmetry of space group Pmmm."]}, "run_times": {"this_property": ["r²SCAN+rVV10 single point with electric field gradients (12 atoms, 108 k-points): 9 s on 16 vCPUs (Intel Xeon).", "r²SCAN+rVV10 single point (12 atoms, 108 k-points): 15 s on 16 vCPUs (Intel Xeon).", "Together these used 6.4 vCPU-minutes."]}}